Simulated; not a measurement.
{"formula": "CaNbGe3", "space_group": "P6_3/mmc", "property": "electric field gradients and quadrupole couplings", "method": {"name": "r²SCAN", "program": "dft", "known_error": "In our tests on 74 crystals, 83 quadrupole couplings of various elements lay typically 10% from the measured ones, and within 25% four times in five, though small ones can be far off."}, "notes": ["The gradients are for atoms at rest. Vzz is the tensor's principal value of largest size. A coupling is the size of eQVzz/h, for the isotope's tabulated quadrupole moment Q (Stone, IAEA, INDC(NDS)-0833, 2021)."], "caution": "Some of these results are doubtful; see the notes after them.", "values": {"sites": {"Ca": {"Vzz_1e21_V_per_m2": 0.48, "asymmetry": 0.0, "isotope": "43Ca", "quadrupole_coupling_size_MHz": 0.475, "highest_NQR_line_MHz": 0.102}, "Nb": {"Vzz_1e21_V_per_m2": -7.37, "asymmetry": 0.0, "Vzz_axis": "along c", "isotope": "93Nb", "quadrupole_coupling_size_MHz": 57.0, "highest_NQR_line_MHz": 9.51}, "Ge": {"Vzz_1e21_V_per_m2": 3.78, "asymmetry": 0.12, "isotope": "73Ge", "quadrupole_coupling_size_MHz": 17.9, "highest_NQR_line_MHz": 2.98}}}, "structure": {"cell": {"a": 6.302, "c": 5.936}, "sites": [["Ca", "2c", "1/3", "2/3", 0.25], ["Nb", "2a", 0, 0, 0], ["Ge", "6h", 0.7998, 0.5996, 0.25]], "relaxed_in": "r²SCAN", "starting_structure": "a calculated one from the Alexandria database"}, "ground_state": {"method": "r²SCAN", "program": "dft", "energy_above_hull_meV_per_atom": 80, "magnetic_order": "none"}, "notes_on_the_results": {"notes": ["By Löwdin's projections, Nb's d orbitals hold 4.39 electrons, and dxy + dx²−y² − (dxz + dyz)/2 − dz² is −0.12, with z along the axis of Vzz. These counts move charge from anions to cations, so they compare only between sites with like neighbours, and to about 0.03 electron. A positive imbalance makes Vzz more positive, but uneven p orbitals, which aren't counted, often outweigh it.", "At Ca and Ge, a coarser mesh of k-points may change the gradient by up to a quarter, or by 0.04 × 10²¹ V/m² where it is small."]}, "run_times": {"this_property": ["r²SCAN single point with electric field gradients (10 atoms, 2,366 k-points): 11 s on 16 vCPUs (AMD EPYC).", "r²SCAN single point with electric field gradients (10 atoms, 1,100 k-points): 35 s on 4 vCPUs (Intel Xeon).", "r²SCAN single point (10 atoms, 576 k-points): 35 s on 4 vCPUs (Intel Xeon).", "Together these used 7.6 vCPU-minutes."]}}